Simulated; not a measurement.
{"formula": "Na4Al3Si3O12Cl", "space_group": "P-43n", "property": "band gap", "method": {"name": "HSE06, without phonons or spin–orbit coupling, but for the values that name the coupling", "program": "dft"}, "caution": "The crystal's structure or ground state is in some doubt; see the notes after the results.", "values": {"band_gap_eV": 6.51, "gap_type": "direct", "valence_top_at": "Γ", "conduction_bottom_at": "Γ", "least_direct_gap_eV": 6.51, "band_gap_with_spin_orbit_eV": 6.51}, "structure": {"cell": {"a": 8.867}, "sites": [["Na", "8e", 0.1771, 0.1771, 0.1771], ["Al", "6c", 0.25, 0.5, 0], ["Si", "6d", 0.25, 0, 0.5], ["O", "24i", 0.0641, 0.3612, 0.649], ["Cl", "2a", 0, 0, 0]], "relaxed_in": "r²SCAN", "starting_structure": "a measured one from the Crystallography Open Database"}, "ground_state": {"method": "r²SCAN", "program": "dft", "energy_above_hull_meV_per_atom": 0, "band_gap_eV": 5.41, "magnetic_order": "none"}, "notes_on_the_results": {"notes": ["Spin–orbit coupling doesn't change the gap in r²SCAN on this structure, and so is taken not to change HSE06's.", "The remaining notes are on the crystal's structure and ground state.", "Learned potentials relaxed some other structures of this formula and put them higher, and DFT didn't calculate them, so one may still be lower."], "on_the_method": {"known_error": "In our tests on 19 crystals other than halides to which it gave over 6 eV, HSE06 missed the measured gap, mostly an edge of absorption, by 0.65 eV on average, and was usually too narrow."}}, "run_times": {"this_property": ["HSE06 single point with band energies (46 atoms, 3×3×3 k-mesh, bands at 3 k-points): 63 s on 32 vCPUs (AMD EPYC).", "r²SCAN+SOC single point with band energies (46 atoms, 3×3×3 k-mesh, with a search for the band edges over many further k-points): 2.1 min on 16 vCPUs (AMD EPYC).", "Together these used 67 vCPU-minutes.", "Of these, the runs added for a study of the band edges with spin–orbit coupling (methods run: r²SCAN+SOC) used 34 vCPU-minutes.", "A calculation may also rest on runs that weren't added for it."]}}